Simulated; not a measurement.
{"formula": "BaIr2F12", "space_group": "P-1", "property": "Mössbauer parameters", "of": {"nucleus": "193Ir"}, "method": {"name": "r²SCAN+rVV10", "program": "dft", "known_error": "These runs use the DFT code's usual PAW data, as the ground state did."}, "notes": ["The hyperfine field rests on the calculated magnetic order, leaves out its orbital and dipolar parts, which can be as large, and isn't given as a value. It has hardly been tested at this nucleus, and may be several times off.", "Spin–orbit coupling is left out, which can move the gradients at and beside Ir. In our tests it moved some heavy elements' by next to nothing, and Bi's in Bi₂Se₃ by over half.", "The gradients are those of the magnetic state, whose order, uneven filling of the orbitals or slight distortion can give a site a gradient or an asymmetry that the structure's symmetry forbids.", "The gradient at Ir depends on how its open d shell is filled, which spin–orbit coupling, left out here, can change. In our tests on four salts of Fe with nearly degenerate d orbitals, the splittings were mostly 1.6 to 3 times too large.", "The remaining notes are on the crystal's structure and ground state.", "The ground state's two gaps alone don't show whether spin–orbit coupling has inverted the bands.", "Without a U, the gap in r²SCAN+rVV10 of a compound with moments on an open d shell can be several times too narrow.", "With spin–orbit coupling a gap in r²SCAN+rVV10 is usually too narrow, unless the bands are inverted, so it needn't be nearer the real one than the gap without.", "The magnetic orders were compared without spin–orbit coupling, which is strong on Ir, and can change which is lowest.", "r²SCAN+rVV10 can choose the wrong magnetic order, or give one to a crystal that really has none."], "caution": "The crystal's structure or ground state is in some doubt; see the notes after the results.", "structure": {"cell": {"a": 4.872, "b": 4.965, "c": 8.716, "alpha": 92.6, "beta": 102.25, "gamma": 97.04}, "sites": [["Ba", "1a", 0, 0, 0], ["Ir", "2i", 0.3129, 0.3954, 0.725], ["F", "2i", 0.0449, 0.8254, 0.3037], ["F", "2i", 0.1544, 0.6806, 0.623], ["F", "2i", 0.2247, 0.5363, 0.9135], ["F", "2i", 0.3315, 0.3725, 0.2247], ["F", "2i", 0.398, 0.239, 0.5513], ["F", "2i", 0.4619, 0.1108, 0.8519]], "relaxed_in": "r²SCAN+rVV10", "starting_structure": "a calculated one from the Open Quantum Materials Database"}, "values": {"sites": {"Ir": {"isomer_shift_mm_per_s": -0.42, "quadrupole_splitting_mm_per_s": 6.38, "Vzz_1e21_V_per_m2": 41.4, "asymmetry": 0.06, "Vzz_axis": "at 14° to its shortest bond (to F)", "contact_hyperfine_field_T": null}}}, "ground_state": {"method": "r²SCAN+rVV10", "program": "dft", "energy_above_hull_meV_per_atom": 0, "magnetic_order": "antiferromagnetic", "kind_of_order_is_decided_in_this_method": false}, "notes_on_the_results": {"notes": ["The parameters are for atoms at rest. Velocities are for the γ ray of 73 keV. The splitting has the sign of eQVzz, for the ground level's tabulated quadrupole moment Q of +751 mb (Stone, IAEA, INDC(NDS)-0833, 2021).", "At Ir the calculation gives a contact hyperfine field of size 84.7 T.", "By Löwdin's projections in the DFT code, Ir's d orbitals hold 6.41 electrons, and dxy + dx²−y² − (dxz + dyz)/2 − dz² is +0.58, with z along the axis of Vzz. These counts move charge from anions to cations, so they compare only between sites with like neighbours, and to about 0.03 electron. A positive imbalance makes Vzz more positive, but uneven p orbitals, which aren't counted, often outweigh it.", "The isomer shift is against Ir metal, from the density at the nucleus by a straight line that is fitted to the measured shifts of 7 sites. So few sites make the known error itself unsure, and five of them are complex ions, which we calculated in salts of our own choice.", "The remaining notes are on the crystal's structure and ground state.", "The crystal's relaxation began in space group P1 with 15 atoms in the primitive cell, and ended within 0.03 Å of the higher symmetry of space group P-1.", "The magnetic order is undecided, since the lowest states are too close to rank with confidence.", "The gap depends on the order: in r²SCAN+rVV10 and on the same k-points, another state, with a net moment of 4.0 μB per formula unit, has a gap that is 0.09 eV narrower.", "By the formula's charges, its Ir has four 5d electrons, and in an octahedron spin–orbit coupling usually leaves such an ion with no moment (J = 0). So the real crystal may well have no moments on Ir, and no order of them. In our tests K₂OsBr₆ and Ba₂YIrO₆ kept their moments even with the coupling, though both are really non-magnetic (Warzanowski et al., doi:10.1103/PhysRevB.108.125120, 2023; and Hammerath et al., arXiv:1707.06027, 2017)."]}, "run_times": {"this_property": ["r²SCAN+rVV10 single point with electric field gradients (15 atoms, 192 k-points, spin-polarised): 4.2 min on 4 vCPUs (Intel Xeon).", "r²SCAN+rVV10 single point (15 atoms, 192 k-points, spin-polarised): 94 s on 16 vCPUs (AMD EPYC).", "Together these used 42 vCPU-minutes."]}}